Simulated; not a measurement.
{"formula": "Sc2Si", "space_group": "P4/nmm", "property": "orbital make-up of the electronic states", "method": {"name": "r²SCAN, with Löwdin's projections of the states", "program": "our DFT code", "known_error": "In our tests on 61 crystals, our DFT code and VASP agreed within 0.05 eV on a centre and 1 point on a share nine times in ten, but another choice of orbitals often changes a share by 10 to 60% of itself, and typically moves a centre by 0.1 eV, or by 0.3 for an early metal's d and 0.7 for a metal's p."}, "notes": ["Our DFT code projects the states on free atoms' orbitals, made orthogonal by Löwdin's method, and our own script averages over energy, so counts and shares are approximate.", "A shell's centre is the mean energy of the middle 80% of its filled states, over all its element's atoms, and its marks are the means around their 10% and 90% points. Its count includes its share of the bonds, so a formally empty shell has one too.", "Energies are from the Fermi level, and states are counted down to −17 eV. A shell may have gaps between its marks, so its centre is a mean and needn't be a level. Weight in a distant band can pull a mark far out, and the centre too.", "Densities of states are of both spins, and are converged to about 5%, except beside narrow peaks and in dips. Those at the Fermi level are averaged over about 0.1 eV, so beside a steep edge they take in its tail.", "The rest of the states lies in shells that aren't named, such as most elements' outer s, or in no orbital, as between the atoms. Most metals' empty p shells aren't projected on, so their neighbours' counts and shares take in part of that weight.", "The d shell of Sc is wide enough to take in part of the neighbours' states, so its weight in the filled states and at the Fermi level can be too high."], "structure": {"origin_choice": 2, "cell": {"a": 4.055, "c": 7.406}, "sites": [["Sc", "2a", 0.75, 0.25, 0], ["Sc", "2c", 0.25, 0.25, 0.3537], ["Si", "2c", 0.25, 0.25, 0.7301]], "relaxed_in": "r²SCAN", "starting_structure": "a calculated one from the Alexandria database"}, "values": {"filled_shells": {"Sc 3d": {"electrons_per_atom": 1.9, "centre_eV": -1.47, "lower_mark_eV": -4.6, "upper_mark_eV": -0.3}, "Si 3p": {"electrons_per_atom": 3.5, "centre_eV": -2.25, "lower_mark_eV": -3.7, "upper_mark_eV": -1.0}}, "states_at_the_fermi_level_per_eV_per_atom": 0.65, "mean_states_per_eV_per_atom_in_ranges_from_the_fermi_level": {"−1.5 to 0 eV": 0.67, "−0.3 to 0 eV": 0.55, "0 to 0.3 eV": 0.79, "0 to 1.5 eV": 0.85}, "shares_at_the_fermi_level_percent": {"Sc 3d": 86, "Si 3p": 7, "the rest": 7}, "states_at_the_fermi_level_per_eV_per_atom_of_its_element": {"Sc 3d": 0.84, "Si 3p": 0.14}}, "ground_state": {"method": "r²SCAN", "program": "our DFT code", "energy_above_hull_meV_per_atom": 67, "magnetic_order": "none"}, "notes_on_the_results": {"notes": ["Within 1.5 eV of the Fermi level the density of states, per eV and atom and averaged over about 0.1 eV, is highest (1.54) at −0.55 eV. It stays above half of that from −0.68 to −0.33 eV. Within 1.5 eV of the Fermi level it is lowest (0.25) at −0.85 eV."]}, "run_times": {"this_property": ["Our DFT code, r²SCAN single point with density of states (6 atoms, 405 k-points, 2,304-point k-mesh for the density of states): 24 s on 4 vCPUs (AMD EPYC)."]}}